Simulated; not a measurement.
{"formula": "C16H21ClNRu", "space_group": "P-1", "property": "spin–orbit splittings at the band edges", "method": {"name": "r²SCAN with spin–orbit coupling", "program": "dft", "known_error": "In our tests on 11 semiconductors with no atom heavier than tellurium, r²SCAN's split-off energies were typically 5% under the measured ones (in Carrier and Wei, arXiv:cond-mat/0403409), while its gaps are usually too narrow, and its spin splittings have had only one test against measurement (Sakano et al., arXiv:1205.3005)."}, "notes": ["The bands, and so the gap, were made self-consistent with spin–orbit coupling, with no atom moved.", "The crystal has an inversion, which with time reversal keeps every level twofold, so no band's spins are split.", "Coordinates of k are in the reciprocal axes of the conventional cell."], "caution": "The crystal's structure or ground state is in some doubt; see the notes after the results.", "structure": {"cell": {"a": 9.17, "b": 9.331, "c": 10.088, "alpha": 63.58, "beta": 81.84, "gamma": 68.63}, "sites": [["N", "2i", 0.0931, 0.4406, 0.1473], ["H", "2i", 0.0087, 0.6189, 0.341], ["H", "2i", 0.0499, 0.7599, 0.1629], ["H", "2i", 0.0286, 0.1498, 0.282], ["H", "2i", 0.0605, 0.049, 0.0872], ["H", "2i", 0.0914, 0.1597, 0.7269], ["H", "2i", 0.1225, 0.57, 0.5511], ["H", "2i", 0.1265, 0.5381, 0.1365], ["H", "2i", 0.148, 0.9097, 0.5203], ["H", "2i", 0.2406, 0.9593, 0.1851], ["H", "2i", 0.2282, 0.9221, 0.0299], ["H", "2i", 0.2601, 0.6369, 0.5918], ["H", "2i", 0.3243, 0.4771, 0.527], ["H", "2i", 0.2891, 0.4287, 0.3188], ["H", "2i", 0.3402, 0.9258, 0.656], ["H", "2i", 0.3922, 0.0903, 0.2297], ["H", "2i", 0.4115, 0.1879, 0.5549], ["H", "2i", 0.4515, 0.5652, 0.756], ["H", "2i", 0.4107, 0.6299, 0.237], ["H", "2i", 0.4469, 0.5928, 0.0765], ["H", "2i", 0.4514, 0.9872, 0.8711], ["H", "2i", 0.4834, 0.7904, 0.868], ["Ru", "2i", 0.1357, 0.4419, 0.9385], ["C", "2i", 0.0426, 0.2658, 0.7584], ["C", "2i", 0.1129, 0.1563, 0.3422], ["C", "2i", 0.1526, 0.3033, 0.2846], ["C", "2i", 0.1681, 0.2798, 0.8258], ["C", "2i", 0.181, 0.0225, 0.4752], ["C", "2i", 0.187, 0.017, 0.0753], ["C", "2i", 0.2393, 0.5263, 0.5977], ["C", "2i", 0.2283, 0.1703, 0.9742], ["C", "2i", 0.2547, 0.3952, 0.7538], ["C", "2i", 0.2588, 0.3141, 0.364], ["C", "2i", 0.2891, 0.0317, 0.5523], ["C", "2i", 0.3275, 0.1789, 0.4959], ["C", "2i", 0.3558, 0.2156, 0.9935], ["C", "2i", 0.373, 0.3514, 0.8591], ["C", "2i", 0.4579, 0.1285, 0.1286], ["C", "2i", 0.4977, 0.4284, 0.8244], ["Cl", "2i", 0.1879, 0.7072, 0.8906]], "relaxed_in": "r²SCAN+rVV10", "starting_structure": "a measured one from the Crystallography Open Database"}, "values": {"r²SCAN_gap_without_the_coupling_eV": 1.12, "r²SCAN_gap_with_the_coupling_eV": 1.12, "valence_top_at": "near k = (−0.25, 0.46, 0.33)", "conduction_bottom_at": "zone-boundary point k = (0, 0, 0.5)", "valence_spin_splitting_meV": 0, "valence_spin_splitting_coefficient_α_eV_Å": 0, "conduction_spin_splitting_meV": 0, "conduction_spin_splitting_coefficient_α_eV_Å": 0}, "ground_state": {"method": "r²SCAN+rVV10", "program": "dft", "energy_above_hull_meV_per_atom": 134, "magnetic_order": "none"}, "notes_on_the_results": {"notes": ["Without the coupling, neither edge is a threefold level that lies clear of the other bands, so no split-off energy is given.", "The remaining notes are on the crystal's structure and ground state.", "In our tests on crystals of molecules, so narrow a gap in r²SCAN+rVV10 was typically 25 to 40% narrower than HSE06's."]}, "run_times": {"this_property": ["r²SCAN single point, 2 runs (80 atoms): 20 s (18 k-points) and 49 s (60 k-points) on 16 vCPUs (Intel Xeon).", "r²SCAN single point with band energies, 2 runs (80 atoms, 18 k-points): 30 s (bands at 70 k-points) and 33 s (bands at 31 k-points) on 16 vCPUs (Intel Xeon).", "r²SCAN+SOC single point with band energies (80 atoms, 18 k-points, with a search for the band edges over many further k-points): 53 s on 16 vCPUs (Intel Xeon).", "Together these used 49 vCPU-minutes."]}}